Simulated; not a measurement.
{"formula": "SrCr3Ti4O12", "space_group": "Im-3", "property": "relaxed structure and formation energy", "method": {"name": "r²SCAN+U (U = 1 eV on Cr and 1.4 eV on Ti)", "program": "dft", "known_error": "On oxides and halides with a U in our tests, it missed measured formation enthalpies by 0.03 eV per atom and volumes by 1% on average. Its competing phases and elements may have used any of our builds. Put on one zero, their energies agreed within 0.13 meV per atom in nine of ten, but about one magnetic run in fifty ended in another state."}, "notes": ["A learned potential took the relaxation's first steps, and DFT finished it. No distortion of lower symmetry was looked for, except any that an order of spins or orbitals brings, so the crystal may be unstable against one.", "The hull is built from a list of measured and predicted phases of these elements, in the same method. Most of those were relaxed by a learned potential and then loosely by DFT, which in a few left the potential's cell as it was.", "The energies of the metals with a U, and of O₂, F₂ and Cl₂, each have a shift that is fitted to measured formation enthalpies.", "The formation energy is relative to fcc Sr (ferromagnetic in r²SCAN, unlike the real metal; the moments lower that metal by about 8 meV per Sr atom), Cr's fitted energy, Ti's fitted energy and O₂'s fitted energy.", "Our list of phases has no other structure of this formula, so none was compared.", "Its gap is called direct or indirect in the zone of the magnetic cell, which is twice as large as the crystal's primitive cell and folds its bands.", "In our tests on oxides, the gap in r²SCAN with a U missed measured ones by 0.5 eV on average, and was about as often too wide as too narrow.", "r²SCAN+U can choose the wrong magnetic order, or give one to a crystal that really has none."], "caution": "Some of these results are doubtful; see the notes after them.", "structure": {"cell": {"a": 7.511}, "sites": [["Sr", "2a", 0, 0, 0], ["Cr", "6b", 0, 0.5, 0.5], ["Ti", "8c", 0.25, 0.25, 0.25], ["O", "24g", 0, 0.1855, 0.3004]], "relaxed_in": "r²SCAN+U (U = 1 eV on Cr and 1.4 eV on Ti)", "before_relaxation": {"source": "a calculated one from the Open Quantum Materials Database", "space_group": "Im-3", "cell": {"a": 7.533}, "sites": [["Sr", "2a", 0, 0, 0], ["Cr", "6b", 0, 0.5, 0.5], ["Ti", "8c", 0.25, 0.25, 0.25], ["O", "24g", 0, 0.1872, 0.2996]]}}, "values": {"formation_energy_eV_per_atom": -2.906, "energy_above_hull_meV_per_atom": 38, "band_gap_eV": 0.69, "gap_is_direct": false, "least_direct_gap_eV": 0.79, "density_g_per_cm3": 4.91, "volume_Å3_per_atom": 10.6, "magnetic_order": "antiferromagnetic", "kind_of_order_is_decided_in_this_method": true, "net_moment_μB_per_formula_unit": 0.0, "dimensions_of_bonding": 3, "is_polar": false, "nearest_neighbours_Å": {"Ti–O": 1.98, "Cr–O": 2.05, "Sr–O": 2.65}, "neighbours": {"Sr": "12 O at 2.65 Å [SrO₁₂ icosahedron]", "Cr": "8 O (4 at 2.05 and 4 at 2.80 Å) [CrO₄ square, angles 86 to 94°; 4 more O at 3.27 Å]", "Ti": "6 O at 1.98 Å [TiO₆ octahedron]", "O": "2 Ti at 1.98 Å, 2 Cr at 2.05 and 2.80 Å and 1 Sr at 2.65 Å"}, "shortest_distances_of_other_pairs_Å": {"Sr–Ti": 3.25, "Cr–Ti": 3.25, "Sr–Cr": 3.76, "Cr–Cr": 3.76, "Ti–Ti": 3.76}, "lowest_mixture_of_other_formulas": [{"formula": "Ti3O5", "space_group": "Cmc2_1", "share_of_atoms": 0.4, "formation_energy_eV_per_atom": -3.22, "structure_is_from": "our own calculations"}, {"formula": "Cr2O3", "space_group": "R-3c", "share_of_atoms": 0.333, "formation_energy_eV_per_atom": -2.375, "structure_is_from": "the Materials Project"}, {"formula": "SrTiO3", "space_group": "I4/mcm", "share_of_atoms": 0.25, "formation_energy_eV_per_atom": -3.459, "structure_is_from": "the Materials Project"}, {"formula": "Cr", "share_of_atoms": 0.017}], "energy_above_that_mixture_meV_per_atom": 38}, "notes_on_the_results": {"notes": ["Through its 12 O, Sr shares faces with 8 Ti, edges with 6 Cr, and corners with 12 Cr. Through its 8 O, Cr shares edges with 2 Sr, 4 Cr and 8 Ti, and corners with 4 Sr. Through its 6 O, Ti shares faces with 2 Sr, edges with 6 Cr, and corners with 6 Ti (Ti–O–Ti 144°).", "The Ti₃O₅ in the mixture lies 24 meV per atom below a measured form, which is in space group C2/m (COD 2310725).", "The lowest calculated mixture of competing phases rests on the fitted energy of Cr, with which that metal's compounds are usually off by 0.1 eV for each of its atoms, and seldom by over 0.3. Alloys and other metal-rich compounds of Cr are left out in r²SCAN+U, and one of them might lower the mixture.", "Occupations of the d shells' natural orbitals, out of 1 for each spin, with U = 1 eV on Cr and 1.4 eV on Ti: Cr, majority 0.99, 0.98, 0.97, 0.94, 0.25 and minority 0.17, 0.07, 0.06, 0.04 × 2; Ti, 0.29 × 2, 0.19, 0.15 × 2 in both spins.", "The electrons with a U may settle in several states, and this is the lowest that a search found in this cell."]}, "run_times": {"relaxation_and_ground_state": ["The learned potential PET-OMat, first guess at the structure, which DFT may not use (20 atoms): 10 s on 4 vCPUs (AMD EPYC).", "r²SCAN+U single point, 7 runs (spin-polarised): from 11 s (20 atoms, 5×5×5 k-mesh, light settings) to 25 s (20 atoms, 4×4×4 k-mesh) on 4 vCPUs, summing to 1.9 min.", "r²SCAN+U single point, 4 runs (spin-polarised): from 8 s (20 atoms, 5×5×5 k-mesh, light settings) to 21 s (40 atoms, 108 k-points) on 16 vCPUs (AMD EPYC), summing to 56 s.", "r²SCAN+U search for the lowest filling of the orbitals, 2 runs (spin-polarised, light settings): 9 s (20 atoms, 3×3×3 k-mesh) and 27 s (40 atoms, 2×2×2 k-mesh) on 4 vCPUs (AMD EPYC).", "r²SCAN+U relaxation (20 atoms, 5×5×5 k-mesh, spin-polarised, 4 steps): 14 s on 16 vCPUs (AMD EPYC).", "r²SCAN+U single point with band energies, 3 runs (40 atoms, 108 k-points, spin-polarised): from 21 s (bands at 10 k-points) to 36 s (bands at 23 k-points) on 16 vCPUs (AMD EPYC), summing to 90 s.", "Together these used 53 vCPU-minutes."]}}